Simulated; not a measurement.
{"formula": "SrPd6Cu6", "space_group": "Immm", "property": "optical response and colour of a metal", "method": {"name": "r²SCAN", "program": "dft", "known_error": "In our tests on 21 metals, its reflectance near 633 nm missed the measured one by 4 percentage points in the median, but by 19 to 28 in copper, TiN and AuAl₂, and in an earlier test by 38 in VN."}, "notes": ["The spectrum is that of independent particles, without local fields or spin–orbit coupling. The free electrons' damping isn't calculated, but taken as 0.1 eV. The transitions between bands are smeared by 0.1 eV, and their lifetimes, which would smooth peaks and dips, are left out.", "A reflectance is a flat surface's at normal incidence, and the colour is that of its mirror reflection in daylight. They and ε are means over polarisations. The film is free-standing and has that mean ε, and the sunlight is AM1.5G. The sphere is far smaller than the wavelength, and a value for a range is a mean over photon energy.", "r²SCAN puts the filled d bands of Cu too high, so any transitions from them begin too low, in a true metal by some tenths of an eV.", "The lowest plasmon is taken as the first energy at which ε₁ rises through zero with an ε₂ under 2, or under 5 if that zero is sharp. The strongest peak of energy loss can lie far higher."], "values": {"unscreened_plasma_energy_of_free_electrons_eV": 4.12, "least_unscreened_plasma_energy_over_polarisations_eV": 4.0, "polarisation_of_plasmon_and_onset": "none, as they are those of the mean ε", "lowest_plasmon_eV": 7.56, "interband_onset_eV": null, "reflectance_percent": {"450 nm": 51, "550 nm": 54, "633 nm": 59, "650 nm": 59}, "permittivity_at_633_nm": {"ε1": -4.9, "ε2": 18}, "interband_ε2": {"0.5 eV": 81, "0.75 eV": 30, "1 eV": 22, "1.25 eV": 24, "1.5 eV": 24, "2 eV": 17, "3 eV": 13, "5 eV": 4.9}, "plasmonic_quality_−ε1/ε2_at_633_nm": 0.28, "colour_CIELAB": {"L*": 79, "a*": 2, "b*": 4, "C*": 5}, "sunlight_absorbed_by_an_opaque_piece_percent": 39, "daylight_through_a_10_nm_film_percent": 29, "width_of_hyperbolic_range_eV": 0.0, "absorption_of_a_small_sphere_in_water_um2_per_um3": {"400 to 700 nm": 18, "700 to 1350 nm": 6.0}, "mean_interband_ε2_from_800_to_2500_nm": 30}, "structure": {"cell": {"a": 4.953, "b": 8.673, "c": 8.835}, "sites": [["Sr", "2a", 0, 0, 0], ["Pd", "4g", 0, 0.3479, 0], ["Pd", "4h", 0, 0.297, 0.5], ["Pd", "4i", 0, 0, 0.3494], ["Cu", "4j", 0.5, 0, 0.2363], ["Cu", "8k", 0.25, 0.25, 0.25]], "relaxed_in": "r²SCAN", "starting_structure": "a calculated one from the Alexandria database"}, "ground_state": {"method": "r²SCAN", "program": "dft", "energy_above_hull_meV_per_atom": 13, "magnetic_order": "none"}, "notes_on_the_results": {"notes": ["The free electrons' plasma energy is 4.12 eV (4.3 along a, 4.0 along b and 4.0 along c). With the transitions between bands, the lowest plasmon lies at 7.56 eV, where the mean ε₁ rises through zero and ε₂, with the free electrons' part, is 1.6. By axis, the lowest plasmons are: 7.38 eV (a zero at 2.53 eV is too damped) along a, 7.60 eV along b and 7.62 eV along c.", "The mean ε₂ of the transitions between bands is already over 1 at 0.3 eV, the lowest energy that is looked at, so no onset is given. A clear window, in which it stays under 1 just above the plasmon, is looked for only where the plasmon lies under 5 eV.", "At 633 nm, depending on the polarisation, it reflects 56% along a, 56% along b and 64% along c, a contrast of 8 points.", "The absorption of a small sphere of it in water has no strong, clear peak between 0.5 and 5 eV, but rises to 107 μm² per μm³ by 5 eV. The sphere's plasmon needs ε₁ near −3.5 and a small ε₂.", "From 7.39 eV to 7.62 eV, ε₁ is negative for one polarisation and positive for another, and that is the widest of several such stretches. But to count as hyperbolic it has to be larger in size than ε₂ in both, and no such range is 0.05 eV wide. Within that stretch it comes nearest at 7.53 eV, where ε is 0.13 + 1.7i along a, −0.12 + 1.6i along b and −0.12 + 1.6i along c."]}, "run_times": {"this_property": ["r²SCAN single point with independent-particle optics (13 atoms, 320 k-points, 80-point k-mesh for the optics, 211 bands, k·p interpolation between the k-points): 3.0 min on 4 vCPUs (Intel Xeon)."]}}